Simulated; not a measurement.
{"formula": "Mg2VCl6", "space_group": "C2/m", "property": "magnetic ordering temperature, exchange couplings and magnons", "method": {"name": "r²SCAN+U+rVV10 (U = 1 eV on V) fit to collinear orders' energies, with a classical Monte Carlo", "program": "The DFT code and UppASD 6.0.2", "known_error": "On oxides and fluorides with a U it was mostly too low, and came within a quarter of the measured ordering temperature for 7 of 9 in our first test but only 1 of 11 in a second, where it gave 0.1 to 2 times the measured one, and it was far too high for a ferromagnetic iodide."}, "notes": ["The couplings are from the energies of collinear orders, with the relaxed crystal held. 14 runs were made, in cells of up to 36 atoms. The k-meshes have 18 to 40 points.", "The Curie–Weiss temperature is much rougher than an ordering temperature, and can have the wrong sign where couplings compete.", "A coupling's neighbours are the number of such pairs that an atom of its first site has, on average.", "With the same couplings, quantum spins S would have mean-field and Curie–Weiss temperatures (S + 1)/S times as large as these classical ones.", "With a U the couplings and magnons may still be too strong. Classical spins order too low, which can hide that in the temperature.", "The remaining notes are on the crystal's structure and ground state.", "In our tests on five chlorides and bromides, the gap in r²SCAN with a U was up to 1.5 eV too narrow.", "r²SCAN+U+rVV10 can choose the wrong magnetic order, or give one to a crystal that really has none."], "caution": "Some of these results are doubtful; see the notes after them.", "structure": {"cell": {"a": 15.657, "b": 3.606, "c": 7.173, "beta": 102.47}, "sites": [["Mg", "4i", 0.3335, 0, 0.6668], ["V", "2a", 0, 0, 0], ["Cl", "4i", 0.1631, 0, 0.0911], ["Cl", "4i", 0.17, 0, 0.5753], ["Cl", "4i", 0.4967, 0, 0.7573]], "relaxed_in": "r²SCAN+U+rVV10 (U = 1 eV on V)", "starting_structure": "a calculated one from the Alexandria database"}, "values": {"neel_temperature_K": null, "mean_field_temperature_K": 62, "curie_weiss_temperature_K": -64, "model_keeps_the_order": true, "magnon_bandwidth_meV": 10, "fastest_magnon_speed_km_per_s": 5.7, "mean_spins_with_what_they_induce_μB": {"V": 3.0}, "chief_couplings": [{"pair": "V–V", "distance_Å": 3.61, "neighbours": 2, "spins": "opposed", "J_meV": -8.1}, {"pair": "V–V", "distance_Å": 7.17, "neighbours": 2, "spins": "opposed", "J_meV": -0.04}, {"pair": "V–V", "distance_Å": 7.21, "neighbours": 2, "spins": "parallel", "J_meV": -0.14}]}, "ground_state": {"method": "r²SCAN+U+rVV10", "program": "dft", "energy_above_hull_meV_per_atom": 0, "magnetic_order": "antiferromagnetic"}, "notes_on_the_results": {"notes": ["They are fitted to E = −Σ J e·e over pairs of unit vectors, so a positive J favours parallel spins. There are 4 couplings, out to 8.0 Å, which take in those of longer bonds. Of the couplings, 1 is too small to tell from none, and taken as none. The fit misses the energies by 0.01 meV per spin, where those energies span 16 meV per spin.", "All of one atom's couplings add up to: V +15.9 meV. In such a sum each counts as positive where it favours this order. In the model, parallel spins lie 16 meV per spin above this order, with the structure held.", "In the model this order is stable against every small turn, so no spiral, canting or other order lies lower.", "In a classical Monte Carlo (UppASD) it orders at 5.1 K, against 62 K in mean field. Its couplings of over a twentieth of the strongest join the spins only into chains. The Monte Carlo's figure then rests on what little holds the order together, and on the shape of the sample that was simulated, so it isn't given as a value. Whether and where the real crystal orders would also depend on quantum fluctuations and on the anisotropy, which is left out.", "The magnons are from linear spin-wave theory without anisotropy. The long waves' speed in the slowest direction couldn't be settled."]}, "run_times": {"this_property": ["r²SCAN+U+rVV10 single point, 14 runs (spin-polarised): from 5 s (18 atoms, 36 k-points) to 22 s (36 atoms, 18 k-points) on 16 vCPUs, summing to 2.4 min.", "UppASD, classical Heisenberg Monte Carlo temperature scan with the model's ground state and spin waves (2 spins and 6 couplings per cell, supercells of some thousands of spins): 21 s on 16 vCPUs (Intel Xeon).", "Together these used 43 vCPU-minutes."]}}